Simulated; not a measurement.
{"film": "RuAl", "face": "RuAl(110)", "precursor": "Ru(EtCp)2", "co_reactants": ["Al(CH3)2Cl", "H2"], "abbreviations": {"EtCpH": "1-ethylcyclopentadiene, C7H10", "EtCp": "ethylcyclopentadienyl, C7H9"}, "about": "A calculated cycle of thermal atomic layer deposition (ALD), in growth on one face of the film itself, so it says nothing of nucleation on another material. Its values are calculated, and use a measurement only where they say so. The precursor and the process may never have been tried, and volatility wasn't calculated. * marks an adsorbed species, (g) a gas and (s) a solid. Formulas show which atoms are joined, and no multiple bonds.", "caveat": "In rev-vdW-DF2's tests of this slab with Cl, CO and an adatom, a finer k-mesh than the energies' moved an energy of adsorption by up to 0.007 eV (0.4%), a wider cell (where the site was the same) by 0.01 eV (0.6%), and more held layers by 0.05 eV (2.7%), where the percentages are of those energies' mean size. The clean slab has no moment in rev-vdW-DF2, but r²SCAN+rVV10 has a magnetic state that is 1 meV an atom lower, which isn't used.", "series": ["Thermal ALD on RuAl(110) with Al(CH3)2Cl and then H2, in which the metal's precursor changes", "Thermal ALD on RuAl(110) from Ru(EtCp)2, in which the co-reactant changes", "Thermal ALD from Ru(EtCp)2 and Al(CH3)2Cl and then H2, in which the film or its face changes"], "conditions": "Ru(EtCp)2 at 10 Pa for 2 s, then Al(CH3)2Cl at 100 Pa for 10 s, then H2 at 100 Pa for 10 s, each followed by 5 s in vacuum. Single Al(CH3)2Cl units are in equilibrium with larger molecules, which are taken to land as such units with no barrier.", "method": {"slab": "The slab was cut from the crystal at rev-vdW-DF2's lattice (a = 2.993 Å), and is 6.3 Å thick, with its lowest 50% of atoms held and Al and Ru outermost. In rev-vdW-DF2 its surface energy is 42% above that of the lowest face that was tried, (100), at chemical potentials midway between those of the film's equilibria with its two neighbouring solids.", "dft": "Plane-wave PAW DFT in our DFT code. Each adsorbed fragment and each step was calculated alone on a slab about 11 to 14 Å wide. Learned potentials proposed poses and paths, and rev-vdW-DF2 gave the structures and the adsorbates' harmonic vibrations. r²SCAN+rVV10, optB88-vdW and RPBE are single points on those. optB88-vdW is close kin to rev-vdW-DF2, so their agreement shows little. RPBE has no dispersion, and can leave a molecule unbound on those structures, which acts as a false barrier to its landing, so its kinetics means little for bulky precursors. r²SCAN+rVV10 would make this slab a magnet, so for states with a moment it ran without spin, and rev-vdW-DF2's change with spin was added. ", "network": "The steps were listed by rule: the loss of each ligand, the scissions of small fragments, chosen transfers of H and of ligands, and the ways to volatile products. A step outside that list may be faster. A metal complex or silane that any of our cycles doses is taken only in the pose in which it lands, even where a step makes it on the face. Some have a form that is lower by 0.2 to about 2 eV, so such a step can be far too slow. A larger ligand breaks down only by the one or two routes that a rough search with the learned potential PET-MAD found easiest, and takes H in one order. That choice matters: for one Ru precursor, adding other cycles' carbon fragments cut the growth 7 to 600 times, and the precursor's own deposition thousands of times. The co-reactant by itself runs on all this cycle's steps, which depend on the precursor's ligands, so its own deposit, and whether growth counts as self-limited, can differ greatly between cycles on one face.", "rates": "Harmonic transition-state theory, on the adsorbates' own modes less a saddle's lowest, with those under 50 cm⁻¹ raised to that, and ideal gases with their full entropy. There's no tunnelling, and equivalent paths count once. Diffusion and a molecule's landing in its adsorbed state are assumed to have no barrier. An atom joins or leaves a solid, with no barrier, as a bare adatom. On a flat face a lone one usually lies well above the solid, so the last ligand may leave more easily at a real step or island. A metal atom can also do so with one of the face's O, as at a kink, and in a further run with one halogen. Either can give etching, which may or may not be real. Where DFT's layers of a compound film's own elements, or of Al or Zn, gather into islands, atoms also pass straight between those and the solids, which can speed etching as well as growth, though a step's values are a lone adatom's. Other atoms first have to leave theirs.", "simulation": "Our own mean-field rate equations, with 15 sites a nm² and nothing fitted to measurements, ran from the clean face for up to 100 cycles. Residues can go on building up for thousands, so even a growth that isn't marked as still changing may later fall, or stop. By-products never return, one with a metal, Si or B but no C or H leaves no faster than its vapour pressure in that functional allows (where it isn't also a reactant, and the calculated solids and 100 Pa of O2 can make it up; RPBE's is often many powers of ten above the others', and can give false etching), and the face keeps its structure. In a cycle, residues stay on top and block the face, and a solid that their chemical potentials favour is only noted. The precursor was also run by itself, on the steps that all its cycles on this face share, and once more with its metal's carbides, nitrides, oxides and phosphides free to grow and one atomic layer of the film within reach. Any carbon of its own can also become graphite, with no barrier, in a third such run, and in no other. In those three its own O, and its N except on a nitride, are crowded as its other fragments are. No other solid has a surface of its own, so the model can miss the growth of an oxide that ends a real window. The cycles ended sooner only where they repeated exactly, or were very slow to integrate. Any others are marked as still changing if their deposit varied by over 5% plus 0.005 atoms a nm² in the last 30, unless they swing. A swing's mean can depend on the time steps. The metal and each calculated compound of the film's two elements can grow, with no barrier to nucleation or to mixing, though a bare metal atom reaches a compound only through its pure solid, and one atomic layer of the earlier film can react in each cycle, or in the whole of a reactant's run by itself. Many windows rest on that depth. Bare foreign adatoms that are under 1e-20 a site name no solid, unless the face also holds islands of them, or bare carbon chains. A gas whose solids weren't calculated is assumed to have another halide's vapour pressure: RuCl3 takes RuI3's. In rev-vdW-DF2 at 300 °C, 37 pairs of one metal's like chlorides, bromides and iodides, of which at least one was under 100 Pa, differed by a mean 0.8 powers of ten (6% of the free energy of vaporisation), and Mo's and Rh's fluorides by up to 4.", "crowding": "A fragment's binding weakens as in DFT's layers of it, or of one with the same two or more atoms other than H, and steeply beyond the densest, which a small cell can make too sharp for a large ligand. Any other, and NH3, is raised by the layer's spreading pressure times its van der Waals footprint, and if it's volatile by at most its binding. Any attraction in DFT's layers is left out, unless single atoms gather into islands. A gas with a calculated vapour pressure counts as volatile above 1e-4 Pa, a sharp switch that can itself start or stop the growth. Only this cycle's own layers lend their curves, so another cycle on this face may crowd the same fragment differently. A molecule that may lie on top of the layer takes almost no room, so one that evaporates slowly can pile up past a layer. A metal complex's saddle is raised as its reactants are, and any other by the mean of its two sides. There are no hydrogen bonds between unlike species, so NH3 and H2O are hindered too much. In 5678 of our rev-vdW-DF2 calculations of a fragment or a saddle in a layer of another, made after this rule was chosen, the mean rise was 0.52 eV, and 0.80 eV by this rule, whose mean error was 0.50 eV (77% of the rises' mean size). 40% of those layers were of O, CO, Cl or F, and 75% on pure metals. A full layer can jam, since a step's products need their whole size in it, which can give a false lack of growth. Growth can be very sensitive to those sizes: making one residue 7% smaller cut one cycle's a hundredfold, and giving fragments that differ only in H their own sizes, in place of one, moved some onsets by over 200 K, in several functionals alike. The model also assumes that H crowds only H, that bare metal atoms crowd only each other, that a co-reactant's own O, N, halogen, Si, B, Al or Zn species crowd only each other (but for O beside a halide or oxide precursor), and that all the rest crowd each other. In DFT's layers those groups do crowd each other. The assumption stands in for a real layer's defects and for reactions on top of it, so the groups' amounts can add up to more than a real face holds. One further run has a single group. Where a layer was calculated in two cells, and its lone fragment binds more strongly in the wider one than in the narrower, that gain is left out, as is any smaller repulsion."}, "checks_against_measurements": ["This model missed our pass mark against published processes (70% of each outcome right, and temperatures within 50 K, better than guessing their median and 75% in order). So did an earlier version, whose cases guided its changes. It ran at its own doses, on flat faces, and is fitted to no case, but wasn't built blind to any. Growth counted, self-limited or not, at any temperature that the paper tried, unless one foreign solid stayed favoured. The figures are rev-vdW-DF2's. Its new cases are too few for a pass. Of 6 processes that grew the metal, it grew it in 3, but all of those are just old cases with one more dose. In 6 that grew an oxide or a nitride, it grew no metal, but nothing else either. For 7 precursors, its temperatures of decomposition were a mean 219 K from the published ones (42% of the absolute temperature; +162 K with its sign), or 120 K (23%; +40 K) if their carbon can become graphite, against 85 K for guessing their median. Many of the published ones are only upper bounds, and one is disputed. On the old cases, which are no test of the changes, it grew the metal in 19 of the 24 that did (RPBE in 4, and rev-vdW-DF2 in 2 if every adsorbate crowds every other), and wrongly in 3 of the 11 that didn't. It was off by 78 K (16%; +58 K) in 18 lowest reported temperatures of growth, against 47 K for guessing, and by 267 K (50%; +255 K) in 8 of decomposition, or 126 K (24%; +37 K) with graphite, against 86 K. Temperatures outside 50 to 650 °C count as those ends, and without graphite 9 of the 15 precursors didn't decompose below 650 °C. Most of the processes that grew the metal burn the ligands of Ru, Rh or Ir, and none confirms the model's growth from a chloride, or of a silicide or an aluminide.", "The model also missed our pass mark on published processes for Co, Cu, Ni, Pt, W and four nitrides, with no silicide or aluminide among them. They were listed beforehand, but the model was then changed after runs on closely related cycles, and a few weren't calculated. In rev-vdW-DF2 it grew the metal in 13 of 15 that did (7 if every adsorbate crowds every other, and 4 in RPBE), though two of those were only a Cu precursor's own decomposition. The count stayed at 13 until more of nitrogen's steps were added, which made it 14, but that came after these results had been seen, so the gain is no test. It grew the metal in just 2 of 12 more that had been set aside as poorer tests. It grew a conducting nitride in 2 of 10 that did, and only from 450 °C. Of 28 that gave an oxide, another nitride or nothing, it wrongly grew the conductor in 11 (4 with that crowding), and nothing in 14. With O₂ or O₃ as the only co-reactant, all 12 processes of Co, Cu, Ni and W really gave oxides, but it gave the metal in 7. It was off by a mean 122 K (23% of the absolute temperature; +89 K with its sign) in 11 lowest reported temperatures of growth, most of all on the nitrides, against 79 K for guessing their median. In 11 temperatures of decomposition, many only bounds and none on Cu or Ni, it was off by 264 K (51%; +264 K), or 135 K (26%; +84 K) with graphite, against 66 K. Those figures count as 650 °C the 2 that didn't grow below that, and the 7 that didn't decompose (1 with graphite).", "Against the tabulated enthalpies of 26 whole reactions of 12 precursors (halides, carbonyls and RuO₄), for each molecule of precursor, the mean absolute error was 1.57 eV (47% of the mean size) in rev-vdW-DF2, 1.59 (47%) in r²SCAN+rVV10, 1.94 (57%) in optB88-vdW and 1.76 (52%) in RPBE. Every one was too far uphill in every method, so the methods' spread doesn't show this error. VASP repeated three of them in all but RPBE, and was a further 0.05 to 0.36 eV uphill (2% to 13% of the error). In rev-vdW-DF2, 93 differences between them of over 0.3 eV (5.1 on average) were 15% off, and 95% had the right sign. So rev-vdW-DF2 missed our pass mark (0.5 eV and 15%). For 3 that burn two precursors' ligands, the mean absolute error was 5.53 eV (8.9% of the mean size) in rev-vdW-DF2, 4.46 (7.1%) in r²SCAN+rVV10, 5.67 (9.1%) in optB88-vdW and 4.88 (7.8%) in RPBE. So rev-vdW-DF2 missed our pass mark (the same).", "Against 15 barriers of small molecules on Ru, Rh, Ir and NiAl, derived from measurements (three are those of functionals that match molecular beams, one of them RPBE), the mean absolute error was 0.41 eV (46% of the mean size) in rev-vdW-DF2, 0.50 (55%) in r²SCAN+rVV10, 0.35 (39%) in optB88-vdW and 0.16 (18%) in RPBE. On average rev-vdW-DF2 put the 7 from the gas 0.56 eV (77%) too low, the 5 splittings on the surface 0.29 eV (31%) too low and the 3 recombinations 0.28 eV (22%) too high. In rev-vdW-DF2, 29 differences between them of over 0.2 eV (0.87 on average) were 58% off, and 86% had the right sign. So rev-vdW-DF2 missed our pass mark (0.2 eV and 25%, with differences under 50% off and 85% right in sign). RPBE met it. Trends between faces are barely tested. No measured case had a halogen, a precursor or a large ligand, or was on Mo or a silicide.", "Against 9 binding energies of H, O and small molecules on Ru, Rh and Ir, derived from measurements, the mean absolute error was 0.33 eV (29% of the mean size) in rev-vdW-DF2, 0.49 (43%) in r²SCAN+rVV10, 0.33 (29%) in optB88-vdW and 0.29 (25%) in RPBE. In rev-vdW-DF2, all of them were too strong. RPBE's error is mostly that of NH₃ and two alkanes, which it binds too weakly or not at all. In rev-vdW-DF2, 7 differences between them of over 0.2 eV (0.61 on average) were 25% off, and 100% had the right sign. So rev-vdW-DF2 missed our pass mark (0.2 eV and 25%, with differences under 50% off and 85% right in sign). Trends between faces are barely tested. No measured case had a halogen, a precursor or a large ligand, or was on Mo or a compound."], "this_network": {"fragments": 97, "steps": {"with a saddle": 118, "with no saddle on their lowest proposed path": 5, "with an estimated top": 3, "dropped, since a fragment of theirs falls apart by itself": 1}, "layers": 12}, "how_steps_are_given": "Each functional's list is the reaction energy and the barrier (electronic, in eV), and log10 of the rate constant per second at 200, 300 and 400 °C. All are for the bare face, and count from reactants that lie apart, so crowding changes them. A rate is the constant times each reactant's coverage, and a landing's is for one site at its dose's pressure. The bonds and the prefactor are rev-vdW-DF2's, and the prefactor goes with the electronic barrier at 300 °C. The lists of fastest steps rank only scissions, chosen transfers and desorption, and not additions or most other reverse steps, which may be faster.", "cycle": {"simulation": "rev-vdW-DF2's at 375 °C", "outcome": "self-limited growth, off the film's composition", "its last cycle's balance for each Ru atom, to two figures, without traces but with side reactions, which an endless supply of gas can make huge": "Ru(EtCp)2(g) + 21 Al(CH3)2Cl(g) + 21 H2(g) → 0.97 RuAl2(s) + 0.054 Al(CH3)Cl2(g) + 0.98 AlCl3(g) + 18 AlCl(g) + 0.076 CH3CHCH2(g) + 9.2 C2H4(g) + 0.57 CH3(g) + 37 CH4(g)", "route": "One closed route along that cycle's net flows, for one unit of RuAl2. Others run beside it, so its net reaction needn't be the balance.", "net": {"reaction": "Ru(EtCp)2(g) + 3 Al(CH3)2Cl(g) + 5 H2(g) → RuAl2(s) + AlCl3(g) + 17/2 C2H4(g) + 3 CH4(g)", "electronic energy, and free energy at 200, 300 and 400 °C with each gas at 1 bar, in eV": {"rev-vdW-DF2": [0.4, -1.65, -2.17, -2.67], "r²SCAN+rVV10": [0.32, -1.73, -2.26, -2.75], "optB88-vdW": [0.4, -1.65, -2.18, -2.67], "RPBE": [-1.07, -3.12, -3.65, -4.14]}, "agreement": "The functionals agree on the sign at 300 °C, where they differ by up to 1.48 eV, or 58% of its mean size.", "by_other_methods": {"about": "Enthalpy at 298 K, partly from measurement. The gases and the solid's free atoms are in each method, in Gaussians, with rev-vdW-DF2's vibrations. The atoms condense by their elements' measured enthalpies of sublimation (CRC Handbook, 2000), and a compound forms from its elements in rev-vdW-DF2. It has no spin–orbit coupling, whose lowering of a heavy atom would put deposition further downhill. No rate or simulation uses it. Against the tabulated enthalpies of 12 reductions of gaseous halides and oxides by H₂, the mean absolute error was 0.46 eV (20% of the mean size) in ωB97M-V, 0.55 (23%) in ωB97M(2) and 0.35 (15%) in CCSD(T). So ωB97M-V missed our pass mark (0.5 eV and 15%). On the 26 reactions by which the slabs' methods were checked, the mean absolute error was 0.72 eV (21% of the mean size) in ωB97M-V, 0.85 (25%) in ωB97M(2) and 0.32 (9.4%) in CCSD(T). On the 3 that burn ligands, the mean absolute error was 1.68 eV (2.7% of the mean size) in ωB97M-V, 1.68 (2.7%) in ωB97M(2) and 0.32 (2.1%) in CCSD(T) (on the 1 that gave a value). No scored case had Rh or Ir.", "enthalpy_at_25_°C_eV": {"CCSD(T)": 0.81, "ωB97M-V": 0.87, "ωB97M(2)": 1.61}}}, "doses": [{"dose": "Ru(EtCp)2", "sum": "Ru(EtCp)2(g) + 2 Al* → RuAl2(s) + 7/2 CCCC* + 9 H2(g)", "steps": [{"step": "Ru(EtCp)2(g) → Ru(EtCp)2*", "rev-vdW-DF2": [-1.3, 0.0, 3.7, 3.6, 3.6], "r²SCAN+rVV10": [-1.5, 0.0, 3.7, 3.6, 3.6], "optB88-vdW": [-1.35, 0.0, 3.7, 3.6, 3.6], "RPBE": [0.49, 0.49, -6.4, -5.5, -4.8]}, {"step": "Ru(EtCp)2* → Ru(cyclo[C(CH2CH2)CHCHCHCH])(EtCp)* + H*", "rev-vdW-DF2": [-1.45, 0.7, 6.2, 7.3, 8.0], "r²SCAN+rVV10": [-1.72, 0.69, 6.3, 7.4, 8.1], "optB88-vdW": [-1.18, 0.8, 5.1, 6.4, 7.2], "RPBE": [-0.35, 1.01, 2.9, 4.6, 5.7], "bonds_at_the_saddle": "C–H 1.61 Å", "log10_prefactor": 13.4}, {"step": "Ru(cyclo[C(CH2CH2)CHCHCHCH])(EtCp)* → Ru(EtCp)* + cyclo[C(CH2CH2)CHCHCHCH]*", "rev-vdW-DF2": [-0.63, 0.61, 6.7, 7.9, 8.7], "r²SCAN+rVV10": [-0.7, 0.68, 5.9, 7.3, 8.2], "optB88-vdW": [-0.63, 0.56, 7.2, 8.3, 9.1], "RPBE": [-0.8, 0.59, 6.9, 8.1, 8.9], "bonds_at_the_saddle": "Ru–C 2.72 Å", "log10_prefactor": 13.3}, {"step": "Ru(EtCp)* → Ru(cyclo[C(CH2CH2)CHCHCHCH])* + H*", "rev-vdW-DF2": [0.04, 0.64, 6.7, 7.7, 8.4], "r²SCAN+rVV10": [-0.17, 0.63, 6.9, 7.8, 8.5], "optB88-vdW": [0.26, 0.75, 5.6, 6.8, 7.6], "RPBE": [0.46, 0.84, 4.6, 5.9, 6.9], "bonds_at_the_saddle": "C–H 1.59 Å", "log10_prefactor": 13.3}, {"step": "Ru(cyclo[C(CH2CH2)CHCHCHCH])* → Ru* + cyclo[C(CH2CH2)CHCHCHCH]*", "note": "Its top is the highest of several saddles.", "rev-vdW-DF2": [0.65, 1.47, -2.3, 0.4, 2.4], "r²SCAN+rVV10": [0.75, 1.71, -4.8, -1.6, 0.6], "optB88-vdW": [0.7, 1.33, -0.8, 1.7, 3.5], "RPBE": [0.97, 1.65, -4.3, -1.2, 1.0], "bonds_at_the_saddle": "Ru–C 2.96 Å", "log10_prefactor": 13.4}, {"step": "cyclo[C(CH2CH2)CHCHCHCH]* → cyclo[C(CHCH2)CHCHCHCH]* + H*", "times": "2", "rev-vdW-DF2": [-0.67, 0.23, 11.5, 11.8, 11.9], "r²SCAN+rVV10": [-0.78, 0.17, 12.2, 12.3, 12.4], "optB88-vdW": [-0.59, 0.32, 10.5, 10.9, 11.2], "RPBE": [-0.57, 0.31, 10.7, 11.0, 11.3], "bonds_at_the_saddle": "C–H 1.42 Å", "log10_prefactor": 13.8}, {"step": "cyclo[C(CHCH2)CHCHCHCH]* → cyclo[C(CHCH)CHCHCHCH]* + H*", "times": "2", "rev-vdW-DF2": [-0.21, 0.23, 11.6, 11.9, 12.1], "r²SCAN+rVV10": [-0.25, 0.25, 11.4, 11.7, 12.0], "optB88-vdW": [-0.18, 0.28, 11.2, 11.5, 11.8], "RPBE": [-0.18, 0.26, 11.3, 11.6, 11.9], "bonds_at_the_saddle": "C–H 1.57 Å", "log10_prefactor": 13.9}, {"step": "cyclo[C(CHCH)CHCHCHCH]* → cyclo[C(CHC)CHCHCHCH]* + H*", "times": "2", "rev-vdW-DF2": [-0.06, 0.59, 8.2, 9.0, 9.7], "r²SCAN+rVV10": [-0.18, 0.51, 9.0, 9.7, 10.3], "optB88-vdW": [-0.02, 0.68, 7.1, 8.2, 9.0], "RPBE": [-0.02, 0.64, 7.6, 8.6, 9.3], "bonds_at_the_saddle": "C–H 1.44 Å", "log10_prefactor": 14.2}, {"step": "cyclo[C(CHC)CHCHCHCH]* → cyclo[C(CC)CHCHCHCH]* + H*", "times": "2", "rev-vdW-DF2": [0.04, 0.75, 6.2, 7.4, 8.3], "r²SCAN+rVV10": [-0.11, 0.71, 6.6, 7.7, 8.5], "optB88-vdW": [0.11, 0.8, 5.7, 7.0, 7.9], "RPBE": [0.13, 0.82, 5.4, 6.8, 7.7], "bonds_at_the_saddle": "C–H 1.67 Å", "log10_prefactor": 14.0}, {"step": "cyclo[C(CC)CHCHCHCH]* → cyclo[C(CC)CCHCHCH]* + H*", "times": "2", "rev-vdW-DF2": [0.0, 0.57, 8.2, 9.1, 9.7], "r²SCAN+rVV10": [-0.19, 0.46, 9.4, 10.0, 10.5], "optB88-vdW": [0.06, 0.63, 7.6, 8.6, 9.3], "RPBE": [-0.01, 0.54, 8.5, 9.3, 9.9], "bonds_at_the_saddle": "C–H 1.59 Å", "log10_prefactor": 14.1}, {"step": "cyclo[C(CC)CCHCHCH]* → CCHCHCHCCC*", "times": "2", "rev-vdW-DF2": [0.16, 1.02, 4.0, 5.8, 7.1], "r²SCAN+rVV10": [0.25, 1.14, 2.7, 4.7, 6.2], "optB88-vdW": [-0.01, 0.93, 5.0, 6.6, 7.7], "RPBE": [-0.07, 1.08, 3.4, 5.3, 6.6], "bonds_at_the_saddle": "C–C 2.06 Å", "log10_prefactor": 14.8}, {"step": "CCHCHCHCCC* → CCHCHCHC* + C2*", "times": "2", "rev-vdW-DF2": [-0.27, 0.66, 6.4, 7.5, 8.4], "r²SCAN+rVV10": [-0.36, 0.67, 6.3, 7.5, 8.3], "optB88-vdW": [-0.27, 0.71, 5.9, 7.1, 8.0], "RPBE": [-0.12, 0.73, 5.7, 6.9, 7.9], "bonds_at_the_saddle": "C–C 1.90 Å", "log10_prefactor": 13.4}, {"step": "CCHCHCHC* → CCHCHCC* + H*", "times": "2", "rev-vdW-DF2": [0.33, 1.29, 1.2, 3.3, 4.8], "r²SCAN+rVV10": [0.19, 1.18, 2.3, 4.2, 5.6], "optB88-vdW": [0.42, 1.42, -0.3, 2.1, 3.8], "RPBE": [0.56, 1.5, -1.1, 1.4, 3.2], "bonds_at_the_saddle": "C–H 1.53 Å", "log10_prefactor": 14.6}, {"step": "CCHCHCC* → CCHCHC* + C*", "times": "2", "rev-vdW-DF2": [-0.14, 1.22, 0.3, 2.6, 4.1], "r²SCAN+rVV10": [-0.25, 1.09, 1.7, 3.7, 5.1], "optB88-vdW": [-0.09, 1.31, -0.6, 1.8, 3.5], "RPBE": [-0.17, 1.28, -0.3, 2.0, 3.7], "bonds_at_the_saddle": "C–C 2.06 Å", "log10_prefactor": 13.3}, {"step": "CCHCHC* → 2 CHC*", "times": "2", "rev-vdW-DF2": [0.33, 1.13, 2.0, 4.0, 5.4], "r²SCAN+rVV10": [0.19, 1.11, 2.2, 4.2, 5.6], "optB88-vdW": [0.37, 1.22, 1.1, 3.2, 4.8], "RPBE": [0.55, 1.21, 1.1, 3.3, 4.8], "bonds_at_the_saddle": "C–C 2.16 Å", "log10_prefactor": 13.9}, {"step": "CHC* → C2* + H*", "times": "4", "rev-vdW-DF2": [0.3, 1.2, 2.0, 4.0, 5.5], "r²SCAN+rVV10": [0.21, 1.2, 2.0, 4.0, 5.5], "optB88-vdW": [0.31, 1.24, 1.6, 3.7, 5.2], "RPBE": [0.38, 1.21, 2.0, 4.0, 5.5], "bonds_at_the_saddle": "C–H 1.50 Å", "log10_prefactor": 14.6}, {"step": "C2* → 2 C*", "times": "5/2", "rev-vdW-DF2": [-0.73, 1.11, 1.5, 3.5, 4.9], "r²SCAN+rVV10": [-0.88, 1.13, 1.3, 3.4, 4.8], "optB88-vdW": [-0.63, 1.2, 0.5, 2.7, 4.2], "RPBE": [-0.8, 1.32, -0.7, 1.7, 3.4], "bonds_at_the_saddle": "C–C 1.94 Å", "log10_prefactor": 13.3}, {"step": "C2* + C* → CCC*", "times": "7/2", "rev-vdW-DF2": [0.3, 1.3, -0.9, 1.5, 3.2], "r²SCAN+rVV10": [0.37, 1.39, -1.9, 0.7, 2.5], "optB88-vdW": [0.32, 1.32, -1.2, 1.3, 3.0], "RPBE": [0.2, 1.22, -0.1, 2.1, 3.7], "bonds_at_the_saddle": "C–C 1.98 Å", "log10_prefactor": 12.9}, {"step": "CCC* + C* → CCCC*", "times": "7/2", "rev-vdW-DF2": [0.07, 1.35, -1.5, 1.0, 2.8], "r²SCAN+rVV10": [0.18, 1.47, -2.8, 0.0, 1.9], "optB88-vdW": [0.06, 1.36, -1.6, 0.9, 2.7], "RPBE": [0.12, 1.35, -1.5, 1.0, 2.8], "bonds_at_the_saddle": "C–C 1.96 Å", "log10_prefactor": 12.9}, {"step": "2 H* → H2*, with no saddle by assumption", "times": "9", "note": "Many starts of H2* fell apart as they relaxed on the learned potential PET-MAD, so the simulation lets it split and rejoin with no saddle, beside any path that has one. DFT didn't test that.", "reaction_energy_eV": {"rev-vdW-DF2": 0.52, "r²SCAN+rVV10": 0.66, "optB88-vdW": 0.5, "RPBE": 0.49}}, {"step": "H2* → H2(g)", "times": "9", "rev-vdW-DF2": [0.78, 0.78, 6.4, 7.8, 8.7], "r²SCAN+rVV10": [0.94, 0.94, 4.7, 6.4, 7.5], "optB88-vdW": [0.69, 0.69, 7.4, 8.6, 9.4], "RPBE": [0.56, 0.56, 8.7, 9.7, 10.4], "log10_prefactor": 14.7}, {"step": "Ru* → Ru(s)", "reaction_energy_eV": {"rev-vdW-DF2": -1.53, "r²SCAN+rVV10": -1.58, "optB88-vdW": -1.46, "RPBE": -1.42}}, {"step": "1/2 Ru(s) + Al* → 1/2 RuAl2(s)", "times": "2", "reaction_energy_eV": {"rev-vdW-DF2": -0.15, "r²SCAN+rVV10": -0.28, "optB88-vdW": -0.12, "RPBE": -0.4}}]}, {"dose": "Al(CH3)2Cl", "sum": "3 Al(CH3)2Cl(g) + Al* → AlCl3(g) + 3 Al(CH3)* + 3/4 CCCC* + 9/2 H2(g)", "steps": [{"step": "Al(CH3)2Cl(g) → Al(CH3)2Cl*", "times": "3", "rev-vdW-DF2": [-1.94, 0.0, 4.7, 4.9, 4.8], "r²SCAN+rVV10": [-2.24, 0.0, 4.0, 4.8, 4.8], "optB88-vdW": [-1.89, 0.0, 4.5, 4.9, 4.8], "RPBE": [-0.85, 0.0, 4.9, 4.9, 4.8]}, {"step": "Al(CH3)2Cl* → Al(CH3)Cl* + CH3*", "times": "3", "rev-vdW-DF2": [-0.22, 0.09, 11.9, 12.0, 12.1], "r²SCAN+rVV10": [-0.26, 0.11, 11.6, 11.8, 11.9], "optB88-vdW": [-0.12, 0.11, 11.6, 11.8, 11.9], "RPBE": [-0.16, 0.12, 11.5, 11.7, 11.8], "bonds_at_the_saddle": "Al–C 2.32 Å", "log10_prefactor": 12.8}, {"step": "Al(CH3)Cl* → Al(CH3)* + Cl*", "times": "3", "rev-vdW-DF2": [-0.1, 0.08, 11.5, 11.7, 11.8], "r²SCAN+rVV10": [-0.11, 0.09, 11.3, 11.5, 11.6], "optB88-vdW": [-0.05, 0.09, 11.3, 11.5, 11.6], "RPBE": [0.01, 0.12, 11.1, 11.3, 11.5], "bonds_at_the_saddle": "Al–Cl 2.59 Å", "log10_prefactor": 12.3}, {"step": "CH3* → CH2* + H*", "times": "3", "rev-vdW-DF2": [-0.27, 0.3, 10.8, 11.2, 11.5], "r²SCAN+rVV10": [-0.37, 0.31, 10.6, 11.1, 11.4], "optB88-vdW": [-0.24, 0.33, 10.4, 10.9, 11.2], "RPBE": [-0.24, 0.32, 10.6, 11.1, 11.4], "bonds_at_the_saddle": "C–H 1.59 Å", "log10_prefactor": 13.8}, {"step": "CH2* → CH* + H*", "times": "3", "rev-vdW-DF2": [-0.67, 0.2, 11.9, 12.1, 12.3], "r²SCAN+rVV10": [-0.82, 0.18, 12.1, 12.3, 12.4], "optB88-vdW": [-0.6, 0.26, 11.2, 11.5, 11.8], "RPBE": [-0.61, 0.24, 11.5, 11.7, 12.0], "bonds_at_the_saddle": "C–H 1.40 Å", "log10_prefactor": 13.9}, {"step": "Al* + Cl* → AlCl*", "rev-vdW-DF2": [-0.32, 0.32, 9.6, 10.2, 10.6], "r²SCAN+rVV10": [-0.36, 0.41, 8.7, 9.4, 10.0], "optB88-vdW": [-0.38, 0.27, 10.1, 10.6, 11.0], "RPBE": [-0.73, 0.2, 10.9, 11.2, 11.5], "bonds_at_the_saddle": "Al–Cl 2.44 Å", "log10_prefactor": 13.0}, {"step": "AlCl* + Cl* → AlCl2*", "rev-vdW-DF2": [0.18, 0.29, 9.5, 10.1, 10.5], "r²SCAN+rVV10": [0.18, 0.31, 9.4, 9.9, 10.3], "optB88-vdW": [0.12, 0.26, 9.9, 10.4, 10.7], "RPBE": [0.07, 0.24, 10.1, 10.6, 10.9], "bonds_at_the_saddle": "Al–Cl 2.61 Å", "log10_prefactor": 12.6}, {"step": "AlCl2* + Cl* → AlCl3*, with no saddle by assumption", "note": "Many starts of AlCl3* fell apart as they relaxed on the learned potential PET-MAD, so the simulation lets it split and rejoin with no saddle, beside any path that has one. DFT didn't test that.", "reaction_energy_eV": {"rev-vdW-DF2": 0.0, "r²SCAN+rVV10": -0.04, "optB88-vdW": -0.06, "RPBE": -0.02}}, {"step": "AlCl3* → AlCl3(g)", "rev-vdW-DF2": [2.3, 2.3, -7.3, -3.2, -0.4], "r²SCAN+rVV10": [2.6, 2.6, -10.5, -5.9, -2.7], "optB88-vdW": [2.28, 2.28, -7.1, -3.1, -0.3], "RPBE": [1.22, 1.22, 4.2, 6.3, 7.7], "log10_prefactor": 17.0}, {"step": "CH* → C* + H*", "times": "3", "rev-vdW-DF2": [-0.02, 0.95, 4.3, 5.9, 7.0], "r²SCAN+rVV10": [-0.11, 0.96, 4.2, 5.8, 6.9], "optB88-vdW": [0.02, 1.0, 3.8, 5.5, 6.6], "RPBE": [0.03, 1.01, 3.7, 5.4, 6.6], "bonds_at_the_saddle": "C–H 1.61 Å", "log10_prefactor": 14.3}, {"step": "2 C* → C2*", "times": "3/4", "rev-vdW-DF2": [0.73, 1.85, -7.6, -4.2, -1.8], "r²SCAN+rVV10": [0.88, 2.01, -9.4, -5.6, -3.0], "optB88-vdW": [0.63, 1.83, -7.5, -4.1, -1.7], "RPBE": [0.8, 2.12, -10.5, -6.5, -3.8], "bonds_at_the_saddle": "C–C 1.94 Å", "log10_prefactor": 12.0}, {"step": "C2* + C* → CCC*", "times": "3/4", "values": "as above"}, {"step": "CCC* + C* → CCCC*", "times": "3/4", "values": "as above"}, {"step": "2 H* → H2*, with no saddle by assumption", "times": "9/2", "values": "as above"}, {"step": "H2* → H2(g)", "times": "9/2", "values": "as above"}]}, {"dose": "H2", "sum": "3 Al(CH3)* + 17/4 CCCC* + 37/2 H2(g) → 3 Al* + 17/2 C2H4(g) + 3 CH4(g)", "steps": [{"step": "H2(g) → H2*", "times": "37/2", "rev-vdW-DF2": [-0.78, 0.0, 5.8, 5.7, 5.7], "r²SCAN+rVV10": [-0.94, 0.0, 5.8, 5.7, 5.7], "optB88-vdW": [-0.69, 0.0, 5.8, 5.7, 5.7], "RPBE": [-0.56, 0.0, 5.8, 5.7, 5.7]}, {"step": "Al(CH3)* → Al* + CH3*", "times": "3", "rev-vdW-DF2": [0.32, 0.88, 2.7, 4.2, 5.3], "r²SCAN+rVV10": [0.33, 0.97, 1.7, 3.4, 4.7], "optB88-vdW": [0.43, 0.94, 2.0, 3.7, 4.9], "RPBE": [0.76, 1.21, -0.9, 1.3, 2.9], "bonds_at_the_saddle": "Al–C 2.45 Å", "log10_prefactor": 12.0}, {"step": "H2* → 2 H*", "times": "37/2", "rev-vdW-DF2": [-0.52, 0.02, 13.0, 13.1, 13.1], "r²SCAN+rVV10": [-0.66, 0.01, 13.0, 13.1, 13.1], "optB88-vdW": [-0.5, 0.03, 13.0, 13.1, 13.1], "RPBE": [-0.49, 0.02, 13.0, 13.1, 13.1], "bonds_at_the_saddle": "H–H 1.18 Å", "log10_prefactor": 13.2}, {"step": "CCCC* + H* → CCHCC*", "times": "17/4", "rev-vdW-DF2": [-0.18, 0.91, 3.3, 5.0, 6.2], "r²SCAN+rVV10": [-0.07, 1.01, 2.3, 4.2, 5.5], "optB88-vdW": [-0.24, 0.92, 3.3, 5.0, 6.2], "RPBE": [-0.33, 0.9, 3.5, 5.2, 6.4], "bonds_at_the_saddle": "C–H 1.51 Å", "log10_prefactor": 13.1}, {"step": "CCHCC* + H* → CHCCHC*", "times": "17/4", "rev-vdW-DF2": [-0.03, 0.72, 5.4, 6.8, 7.7], "r²SCAN+rVV10": [0.09, 0.8, 4.5, 6.0, 7.0], "optB88-vdW": [-0.05, 0.75, 5.1, 6.5, 7.4], "RPBE": [-0.08, 0.77, 4.8, 6.3, 7.2], "bonds_at_the_saddle": "C–H 1.56 Å", "log10_prefactor": 13.1}, {"step": "CHCCHC* + H* → CH2CCHC*", "times": "17/4", "rev-vdW-DF2": [0.34, 0.73, 5.1, 6.5, 7.5], "r²SCAN+rVV10": [0.48, 0.88, 3.5, 5.2, 6.4], "optB88-vdW": [0.25, 0.7, 5.4, 6.8, 7.7], "RPBE": [0.22, 0.74, 5.0, 6.5, 7.4], "bonds_at_the_saddle": "C–H 1.50 Å", "log10_prefactor": 13.0}, {"step": "CH2CCHC* + H* → CH3CCHC*", "times": "17/4", "rev-vdW-DF2": [0.2, 0.54, 7.2, 8.2, 8.9], "r²SCAN+rVV10": [0.25, 0.55, 7.0, 8.1, 8.8], "optB88-vdW": [0.11, 0.54, 7.1, 8.2, 8.9], "RPBE": [0.09, 0.5, 7.6, 8.6, 9.2], "bonds_at_the_saddle": "C–H 1.59 Å", "log10_prefactor": 12.9}, {"step": "CH3CCHC* + H* → CH3CHCHC*", "times": "17/4", "rev-vdW-DF2": [-0.05, 0.61, 6.2, 7.3, 8.2], "r²SCAN+rVV10": [0.11, 0.72, 4.9, 6.3, 7.3], "optB88-vdW": [-0.12, 0.61, 6.2, 7.3, 8.2], "RPBE": [-0.2, 0.58, 6.5, 7.6, 8.4], "bonds_at_the_saddle": "C–H 1.54 Å", "log10_prefactor": 12.7}, {"step": "CH3CHCHC* → CH2CHCHC* + H*", "times": "17/4", "rev-vdW-DF2": [-0.11, 0.54, 7.6, 8.3, 8.9], "r²SCAN+rVV10": [-0.18, 0.47, 8.4, 9.0, 9.4], "optB88-vdW": [-0.01, 0.65, 6.4, 7.3, 8.0], "RPBE": [0.1, 0.73, 5.6, 6.7, 7.5], "bonds_at_the_saddle": "C–H 1.41 Å", "log10_prefactor": 13.1}, {"step": "CH2CHCHC* → CHCHCHC* + H*", "times": "17/4", "rev-vdW-DF2": [-0.33, 0.33, 10.7, 11.1, 11.4], "r²SCAN+rVV10": [-0.48, 0.28, 11.2, 11.6, 11.8], "optB88-vdW": [-0.33, 0.34, 10.6, 11.1, 11.4], "RPBE": [-0.29, 0.36, 10.4, 10.9, 11.2], "bonds_at_the_saddle": "C–H 1.52 Å", "log10_prefactor": 14.0}, {"step": "CHCHCHC* → CCHCHC* + H*", "times": "17/4", "rev-vdW-DF2": [-0.41, 0.19, 12.0, 12.2, 12.4], "r²SCAN+rVV10": [-0.5, 0.25, 11.4, 11.7, 11.9], "optB88-vdW": [-0.35, 0.25, 11.4, 11.7, 11.9], "RPBE": [-0.35, 0.28, 11.1, 11.4, 11.7], "bonds_at_the_saddle": "C–H 1.54 Å", "log10_prefactor": 13.9}, {"step": "CCHCHC* → 2 CHC*", "times": "17/4", "values": "as above"}, {"step": "CHC* + H* → CH2C*", "times": "17/2", "rev-vdW-DF2": [0.1, 0.86, 5.0, 6.6, 7.7], "r²SCAN+rVV10": [0.23, 0.99, 3.6, 5.5, 6.8], "optB88-vdW": [0.06, 0.86, 5.0, 6.6, 7.8], "RPBE": [-0.09, 0.69, 6.8, 8.1, 9.0], "bonds_at_the_saddle": "C–H 1.54 Å", "log10_prefactor": 14.2}, {"step": "CH2C* + H* → CH2CH*", "times": "17/2", "rev-vdW-DF2": [0.37, 0.75, 5.0, 6.4, 7.4], "r²SCAN+rVV10": [0.51, 0.86, 3.8, 5.5, 6.6], "optB88-vdW": [0.31, 0.75, 5.0, 6.4, 7.4], "RPBE": [0.34, 0.74, 5.1, 6.5, 7.5], "bonds_at_the_saddle": "C–H 1.38 Å", "log10_prefactor": 13.0}, {"step": "CH2CH* + H* → C2H4*", "times": "17/2", "rev-vdW-DF2": [0.19, 0.45, 8.2, 9.1, 9.7], "r²SCAN+rVV10": [0.29, 0.55, 7.1, 8.2, 8.9], "optB88-vdW": [0.14, 0.45, 8.2, 9.1, 9.7], "RPBE": [0.13, 0.44, 8.3, 9.2, 9.8], "bonds_at_the_saddle": "C–H 1.58 Å", "log10_prefactor": 13.0}, {"step": "C2H4* → C2H4(g)", "times": "17/2", "rev-vdW-DF2": [1.37, 1.37, 2.3, 4.8, 6.5], "r²SCAN+rVV10": [1.56, 1.56, 0.3, 3.1, 5.1], "optB88-vdW": [1.26, 1.26, 3.5, 5.8, 7.3], "RPBE": [0.63, 0.63, 10.2, 11.3, 12.0], "log10_prefactor": 16.8}, {"step": "CH3* + H* → CH4*", "times": "3", "rev-vdW-DF2": [0.2, 0.79, 5.4, 7.0, 8.2], "r²SCAN+rVV10": [0.37, 0.97, 3.5, 5.5, 6.8], "optB88-vdW": [0.04, 0.73, 6.1, 7.6, 8.7], "RPBE": [-0.13, 0.62, 7.3, 8.6, 9.5], "bonds_at_the_saddle": "C–H 1.55 Å", "log10_prefactor": 14.0}, {"step": "CH4* → CH4(g)", "times": "3", "rev-vdW-DF2": [0.2, 0.2, 11.3, 11.5, 11.6], "r²SCAN+rVV10": [0.25, 0.25, 10.7, 11.0, 11.2], "optB88-vdW": [0.22, 0.22, 11.0, 11.3, 11.4], "RPBE": [-0.13, 0.0, 13.0, 13.1, 13.1], "log10_prefactor": 13.2}]}]}, "competing_reactions": {"fastest_steps_of_each_reactant_and_ligand": {"Ru(EtCp)2*": [{"step": "Ru(EtCp)2* → Ru(cyclo[C(CH2CH2)CHCHCHCH])(EtCp)* + H*", "values": "as above"}, {"step": "Ru(EtCp)2* → Ru(EtCp)2(g)", "rev-vdW-DF2": [1.3, 1.3, 4.1, 6.5, 8.2], "r²SCAN+rVV10": [1.5, 1.5, 1.9, 4.7, 6.6], "optB88-vdW": [1.35, 1.35, 3.5, 6.0, 7.8], "RPBE": [-0.49, 0.0, 13.0, 13.1, 13.1], "log10_prefactor": 17.9}, {"step": "Ru(EtCp)2* → Ru(EtCp)* + (EtCp)*", "rev-vdW-DF2": [-1.84, -6.2, -2.8, -0.4], "r²SCAN+rVV10": [-2.02, 1.97, -6.8, -3.3, -0.8], "optB88-vdW": [-1.7, 1.93, -6.4, -3.0, -0.5], "RPBE": [-1.18, 2.21, -9.4, -5.5, -2.7], "bonds_at_the_saddle": "Ru–C 2.25 Å", "log10_prefactor": 14.0}], "Al(CH3)2Cl*": [{"step": "Al(CH3)2Cl* → Al(CH3)2* + Cl*", "note": "Its lowest proposed path had no saddle. Any further barrier is the height of a pose on that path over the lowest one.", "rev-vdW-DF2": [-0.09, 0.0, 13.0, 12.9, 12.8], "r²SCAN+rVV10": [-0.1, 0.0, 13.0, 13.1, 13.1], "optB88-vdW": [-0.02, 0.01, 12.5, 12.4, 12.4], "RPBE": [-0.02, 0.15, 11.0, 11.2, 11.4], "log10_prefactor": 12.9}, {"step": "Al(CH3)2Cl* → Al(CH3)Cl* + CH3*", "values": "as above"}, {"step": "Al(CH3)2Cl* → Al(CH3)2Cl(g)", "rev-vdW-DF2": [1.94, 1.94, -2.1, 1.4, 3.7], "r²SCAN+rVV10": [2.24, 2.24, -5.3, -1.3, 1.5], "optB88-vdW": [1.89, 1.89, -1.6, 1.8, 4.1], "RPBE": [0.85, 0.85, 9.5, 10.9, 11.9], "log10_prefactor": 18.4}], "H2*": [{"step": "H2* → 2 H*", "values": "as above"}, {"step": "H2* → H2(g)", "values": "as above"}], "(EtCp)*": [{"step": "(EtCp)* → cyclo[C(CH2CH2)CHCHCHCH]* + H*", "rev-vdW-DF2": [-0.24, 0.5, 8.4, 9.1, 9.6], "r²SCAN+rVV10": [-0.39, 0.47, 8.7, 9.4, 9.8], "optB88-vdW": [-0.11, 0.6, 7.3, 8.2, 8.9], "RPBE": [0.03, 0.68, 6.4, 7.5, 8.3], "bonds_at_the_saddle": "C–H 1.55 Å", "log10_prefactor": 13.5}], "CH3*": [{"step": "CH3* → CH2* + H*", "values": "as above"}, {"step": "CH3* → CH3(g)", "rev-vdW-DF2": [2.2, 2.2, -6.2, -2.2, 0.5], "r²SCAN+rVV10": [2.17, 2.17, -5.8, -1.9, 0.8], "optB88-vdW": [2.08, 2.08, -4.8, -1.1, 1.5], "RPBE": [1.58, 1.58, 0.4, 3.2, 5.2], "log10_prefactor": 17.1}]}, "the_precursor_alone": {"about": "One dose and purge of the precursor on the clean face at 400 °C, in rev-vdW-DF2's simulation.", "gases_given_off_less_taken_up_per_nm2": {"H2(g)": 4.7, "Ru(EtCp)2(g)": -0.52}, "left_on_each_nm2": {"C*": 3.0, "CCCC*": 1.0, "Al*": 0.17, "CCC*": 0.053}, "one_of_its_routes": "Ru(EtCp)2(g) → Ru(s) + 7/2 CCCC* + 9 H2(g)", "steps": [{"step": "Ru(EtCp)2(g) → Ru(EtCp)2*", "values": "as above"}, {"step": "Ru(EtCp)2* → Ru(cyclo[C(CH2CH2)CHCHCHCH])(EtCp)* + H*", "values": "as above"}, {"step": "Ru(cyclo[C(CH2CH2)CHCHCHCH])(EtCp)* → Ru(EtCp)* + cyclo[C(CH2CH2)CHCHCHCH]*", "values": "as above"}, {"step": "Ru(EtCp)* → Ru(cyclo[C(CH2CH2)CHCHCHCH])* + H*", "values": "as above"}, {"step": "Ru(cyclo[C(CH2CH2)CHCHCHCH])* → Ru* + cyclo[C(CH2CH2)CHCHCHCH]*", "values": "as above"}, {"step": "cyclo[C(CH2CH2)CHCHCHCH]* → cyclo[C(CHCH2)CHCHCHCH]* + H*", "times": "2", "values": "as above"}, {"step": "cyclo[C(CHCH2)CHCHCHCH]* → cyclo[C(CHCH)CHCHCHCH]* + H*", "times": "2", "values": "as above"}, {"step": "cyclo[C(CHCH)CHCHCHCH]* → cyclo[C(CHC)CHCHCHCH]* + H*", "times": "2", "values": "as above"}, {"step": "cyclo[C(CHC)CHCHCHCH]* → cyclo[C(CC)CHCHCHCH]* + H*", "times": "2", "values": "as above"}, {"step": "cyclo[C(CC)CHCHCHCH]* → cyclo[C(CC)CCHCHCH]* + H*", "times": "2", "values": "as above"}, {"step": "cyclo[C(CC)CCHCHCH]* → CCHCHCHCCC*", "times": "2", "values": "as above"}, {"step": "CCHCHCHCCC* → CCHCHCHC* + C2*", "times": "2", "values": "as above"}, {"step": "CCHCHCHC* → CCHCHCC* + H*", "times": "2", "values": "as above"}, {"step": "CCHCHCC* → CCHCHC* + C*", "times": "2", "values": "as above"}, {"step": "CCHCHC* → 2 CHC*", "times": "2", "values": "as above"}, {"step": "CHC* → C2* + H*", "times": "4", "values": "as above"}, {"step": "C2* → 2 C*", "times": "5/2", "values": "as above"}, {"step": "C2* + C* → CCC*", "times": "7/2", "values": "as above"}, {"step": "CCC* + C* → CCCC*", "times": "7/2", "values": "as above"}, {"step": "2 H* → H2*, with no saddle by assumption", "times": "9", "values": "as above"}, {"step": "H2* → H2(g)", "times": "9", "values": "as above"}, {"step": "Ru* → Ru(s)", "values": "as above"}]}, "by_thermodynamics": {"about": "Each reactant's most favourable overall reaction by itself or with the film, whatever its rate, among the calculated solids and this network's gases, by rev-vdW-DF2's free energy at 300 °C.", "Ru(EtCp)2": {"reaction": "Ru(EtCp)2(g) → Ru(s) + 19/2 C(s) + 9/2 CH4(g)", "electronic energy, and free energy at 200, 300 and 400 °C with each gas at 1 bar, in eV": {"rev-vdW-DF2": [-4.77, -7.06, -7.48, -7.89], "r²SCAN+rVV10": [-4.83, -7.13, -7.55, -7.95], "optB88-vdW": [-4.96, -7.26, -7.68, -8.08], "RPBE": [-3.83, -6.12, -6.54, -6.95]}, "agreement": "The functionals agree on the sign at 300 °C, where they differ by up to 1.14 eV, or 16% of its mean size."}, "Al(CH3)2Cl": {"reaction": "4/3 RuAl(s) + Al(CH3)2Cl(g) → 2/3 Ru2Al3(s) + 1/3 AlCl3(s) + 1/2 C(s) + 3/2 CH4(g)", "electronic energy, and free energy at 200, 300 and 400 °C with each gas at 1 bar, in eV": {"rev-vdW-DF2": [-1.63, -1.45, -1.41, -1.38], "r²SCAN+rVV10": [-1.81, -1.62, -1.59, -1.55], "optB88-vdW": [-1.58, -1.39, -1.36, -1.32], "RPBE": [-1.16, -0.98, -0.95, -0.91]}, "agreement": "The functionals agree on the sign at 300 °C, where they differ by up to 0.64 eV, or 48% of its mean size."}, "H2": "none"}, "decomposition_in_the_gas": {"method": "Single points in Gaussian bases in our DFT code, on PBE0-D3(BJ) structures, for the single steps that a search with the learned potential OrbMol-v2 found likeliest. Saddles have transition-state theory's rates, and bonds that break without one a ceiling, from rejoining at every collision. The rates are for 10 Pa of the vapour in 100 Pa of N2, and are forward ones alone, so less is lost where the products rejoin. Surfaces, chains and routes of several steps aren't counted, and can be far faster. Against 5 measured rates of silanes' and aluminium alkyls' eliminations at high pressure, the rates were off by a mean factor of 18.1 in ωB97M-V, 19.8 in PBE0-D3(BJ) and 86.0 in r²SCAN-D4. As free-energy barriers, in ωB97M-V, 8 differences between them of over 0.2 eV (0.68 on average) were 29% off, and 100% had the right sign. So ωB97M-V missed our pass mark (tenfold, with differences under 50% off and 85% right in sign). No transition metal's rate was checked, nor the slowing at low pressure. These rates aren't in the simulation.", "Ru(EtCp)2": {"fastest_at_400_°C": "Ru(EtCp)2 → Ru(cyclo[C(CH2)CHCHCHCH])(EtCp) + CH3", "log10 of a ceiling on the calculated channels' forward rate per second at 200, 300 and 400 °C": {"ωB97M-V": [-18.3, -11.7, -7.0], "PBE0-D3(BJ)": [-16.8, -10.4, -5.9], "r²SCAN-D4": [-13.3, -7.5, -3.5], "ωB97M(2)": [-18.6, -11.9, -7.2], "CCSD(T)": [-17.8, -11.2, -6.6]}}, "Al(CH3)2Cl": {"fastest_at_400_°C": "Al(CH3)2Cl → Al(CH3)Cl + CH3", "doubts": ["Some of these results are doubtful; see the notes after them."], "log10 of a ceiling on the calculated channels' forward rate per second at 200, 300 and 400 °C": {"ωB97M-V": [-21.8, -14.8, -9.9], "PBE0-D3(BJ)": [-19.4, -12.7, -8.2], "r²SCAN-D4": [-18.0, -11.5, -7.2], "ωB97M(2)": [-21.3, -14.4, -9.6], "CCSD(T)": [-20.6, -13.8, -9.1]}, "notes_on_the_results": {"doubts": ["The splitting of Al2(CH3)4Cl2 isn't counted as decomposition. In ωB97M-V, 0.942% of the formula units in 10 Pa are single Al(CH3)2Cl at 100 °C, and 100% at 400 °C. The total lacks their reactions with each other, and the oligomers' own channels."]}}, "H2": {"fastest_at_400_°C": "H2 → 2 H", "log10 of a ceiling on the calculated channels' forward rate per second at 200, 300 and 400 °C": {"ωB97M-V": [-39.8, -31.6, -25.8], "PBE0-D3(BJ)": [-38.0, -30.1, -24.5], "r²SCAN-D4": [-39.4, -31.3, -25.6], "ωB97M(2)": [-39.8, -31.6, -25.8], "CCSD(T)": [-40.2, -31.9, -26.1]}}}}, "simulated_growth": {"about": "Simulated every 25 °C. Growth is the metal's atoms a nm² in the last cycle, and counts from 0.15. It's unlimited, as in chemical vapour deposition, if it's over 30 or if a dose of the precursor by itself still deposits over a quarter as much after 200 to 1,900 s of it, on the shared steps, which lack any traps or routes that this cycle's add. That deposit may then still be changing, by tenfold or more. What one reactant deposits otherwise is named at about that share, and etching is a net loss of the metal. Such rates assume an endless supply of gas. Self-limited growth needn't be saturated, since the cycle may clear the residues that stop a reactant by itself. A window is where growth is self-limited, the metal's share of the deposit is within 9 at.% of the film's, the precursor doesn't go on depositing with its residues, and no foreign solid is named. One is named only if it's favoured at the end of every dose (in unlimited growth, of the precursor's), among the elements and the incomplete set of compounds, nearly all binary, that were calculated. The face also has to hold over one atom a nm² of each of its foreign elements, even if only in whole ligands, so a solid may be favoured within a window too. Of several, the one that gains most for each of its atoms is named, though another may be more stable. Where the cycles swing, and no solid passes that test in all of them, one that passes it in over half of them is named. All four functionals put every checked deposition from a halide, a carbonyl or RuO4 too far uphill, by about half of its enthalpy's mean size, so a lack of growth, or etching, may be false even where they agree.", "doubt": "The precursor's carbon has no sink in the model's main runs, so any that stays shuts the face, and limits the growth by assumption. A lack of deposition by the precursor alone, or a window's upper end, is therefore no sign that it's stable. In the other limit, if its carbon can also become graphite with no barrier, which may be too easy, the precursor alone first goes on depositing at 225 °C in rev-vdW-DF2. Only bare C atoms and chains become graphite, so any other fragments can jam the face, and delay that by over 100 K. ", "rev-vdW-DF2": {"°C": [100, 150, 200, 250, 300, 350, 400], "Ru in a cycle": [0, 0, 0, 0, 0, 0.39, 0.24], "Al in a cycle": [0, 0.027, 0, 0.032, 0, 0.78, 0.49], "Ru from the precursor alone, with no sink for its carbon": [0, 0, 0.016, 0, 0, 0, 0], "Ru from the precursor alone, if its residues can form solids, and its carbon graphite, with no barrier": [0, 0, 0.077, 1.8, 14, 100, 410], "still_changing_in_the_last_cycle": "50, 125, 175, 275 and 500 °C", "where_the_layer_swings_from_cycle_to_cycle_so_that_the_last_ones'_mean_is_given": "625 °C", "C left in broken ligands by its first dose": [18, 19, 19, 19, 16, 11, 7.2]}, "r²SCAN+rVV10": {"outcomes": {"50 to 150 °C": "no growth of RuAl", "175 °C": "no growth of RuAl, with solid C favoured", "200 °C": "no growth of RuAl", "225 to 275 °C": "no growth of RuAl, with solid C favoured", "300 to 500 °C": "self-limited growth, off the film's composition", "525 to 650 °C": "no growth of RuAl, with solid C favoured"}, "°C": [100, 150, 200, 250, 300, 350, 400], "Ru in a cycle": [0, 0, 0, 0, 0.4, 0.62, 0.55], "Al in a cycle": [0, 0, 0.051, 0, 0.8, 1.2, 1.1], "Ru from the precursor alone, with no sink for its carbon": [0, 0, 0, 0.0059, 0, 0, 0], "Ru from the precursor alone, if its residues can form solids, and its carbon graphite, with no barrier": [0, 0, 0, 0.014, 0.37, 3.6, 16], "still_changing_in_the_last_cycle": "200 to 250 and 625 °C", "C left in broken ligands by its first dose": [18, 17, 18, 17, 16, 14, 12], "at_275_°C_where_the_cycles_give_no_growth": {"left_on_each_nm2": {"Al*": 11, "AlCl*": 3.2, "Al(CH3)*": 2.7}}}, "optB88-vdW": {"outcomes": {"50 to 250 °C": "no growth of RuAl", "275 to 300 °C": "no growth of RuAl, with solid C favoured", "325 °C": "self-limited growth, off the film's composition, with solid C favoured", "350 °C": "no growth of RuAl, with solid C favoured", "400 °C": "no growth of RuAl, with solid C favoured", "425 °C": "self-limited growth, off the film's composition, with solid C favoured", "450 to 600 °C": "no growth of RuAl, with solid C favoured", "625 to 650 °C": "no growth of RuAl, with solid C favoured; a dose converts or removes nearly all of the main solid within reach, so the amounts may depend on that assumed depth"}, "°C": [100, 150, 200, 250, 300, 350, 400], "Ru in a cycle": [0, 0, 0, 0, 0, 0, 0], "Al in a cycle": [0.017, 0.015, 0, 0, 0.014, 0, 0], "Ru from the precursor alone, with no sink for its carbon": [0, 0.014, 0, 0, 0, 0, 0], "Ru from the precursor alone, if its residues can form solids, and its carbon graphite, with no barrier": [0, 0.016, 0.12, 2.5, 17, 160, 780], "still_changing_in_the_last_cycle": "125 to 150, 250 to 275 and 650 °C", "where_the_layer_swings_from_cycle_to_cycle_so_that_the_last_ones'_mean_is_given": "400 °C", "C left in broken ligands by its first dose": [9.7, 13, 18, 20, 17, 11, 7.5], "at_300_°C_where_the_cycles_give_no_growth": {"most_limiting_step": "None was confirmed. Making Al(CH3)Cl* + Cl* → Al(CH3)Cl2* ten times faster both ways raises the growth a few cycles later from 7.5e-09 to 4.6e-08, the most of 56 tried that pile up no residue, but that gain fades. Over the last 20 of 200 more cycles the mean growth is -1.3e-09 with that haste, and -1.3e-10 without. No other step was followed so long."}}, "RPBE": {"outcomes": {"50 °C": "no growth of RuAl, with solid C favoured", "75 to 175 °C": "no growth of RuAl", "200 °C": "no growth of RuAl, with solid C favoured", "225 to 300 °C": "no growth of RuAl", "325 to 450 °C": "no growth of RuAl, with solid C favoured", "475 to 550 °C": "no growth of RuAl", "575 to 600 °C": "no growth of RuAl; a dose converts or removes nearly all of the main solid within reach, so the amounts may depend on that assumed depth", "625 °C": "no growth of RuAl", "650 °C": "no growth of RuAl; a dose converts or removes nearly all of the main solid within reach, so the amounts may depend on that assumed depth"}, "°C": [100, 150, 200, 250, 300, 350, 400], "Ru in a cycle": [0, 0, 0, 0, 0, 0, 0], "Al in a cycle": [0, 0.013, 0, 0, 0, 0, 0.011], "Ru from the precursor alone, with no sink for its carbon": [0, 0, 0, 0, 0, 0, 0], "Ru from the precursor alone, if its residues can form solids, and its carbon graphite, with no barrier": [0, 0, 0, 0, 0, 0, 0], "still_changing_in_the_last_cycle": "50, 150 to 175, 400 to 425 and 650 °C", "C left in broken ligands by its first dose": [0, 0, 0, 0, 0, 0, 0], "at_400_°C_where_the_cycles_give_no_growth": {"left_on_each_nm2": {"CCHCHCHC*": 4.5, "Al(CH3)*": 2.5, "CCHCHCC*": 0.15}}}, "rev-vdW-DF2, if every adsorbate crowds every other": {"50 to 125 °C": "no growth of RuAl", "150 to 200 °C": "no growth of RuAl, with solid C favoured", "225 to 275 °C": "no growth of RuAl", "300 to 375 °C": "no growth of RuAl, with solid C favoured", "400 °C": "no growth of RuAl; a dose converts or removes nearly all of the main solid within reach, so the amounts may depend on that assumed depth", "425 to 500 °C": "no growth of RuAl, with solid C favoured", "525 to 650 °C": "no growth of RuAl"}}, "one_simulated_cycle": {"about": "Cycle 48 of rev-vdW-DF2's simulation at 375 °C, on each nm². Only the largest amounts are given.", "doses": [{"dose": "Ru(EtCp)2", "gases_given_off_less_taken_up": {"H2(g)": 2.8, "Ru(EtCp)2(g)": -0.31}, "left_after_its_purge": {"Al*": 9.2, "AlCl*": 7.0, "C*": 3.2, "CCCC*": 0.79}, "change_in_solids": {"RuAl2(s)": 0.31}}, {"dose": "Al(CH3)2Cl", "gases_given_off_less_taken_up": {"H2(g)": 16, "Al(CH3)2Cl(g)": -6.6, "AlCl(g)": 5.7, "AlCl3(g)": 0.31, "CH3(g)": 0.18, "Al(CH3)Cl2(g)": 0.017}, "left_after_its_purge": {"Al*": 8.9, "AlCl*": 7.0, "CCCC*": 2.1, "CCHCCC*": 1.2, "Al(CH3)*": 0.93, "CCHCHCHC*": 0.58}, "change_in_solids": {}}, {"dose": "H2", "gases_given_off_less_taken_up": {"H2(g)": -26, "CH4(g)": 12, "C2H4(g)": 2.9, "CH3CHCH2(g)": 0.024}, "left_after_its_purge": {"Al*": 9.8, "AlCl*": 7.0, "C*": 2.1}, "change_in_solids": {}}]}, "simulated_window_up_to_400_°C": {"rev-vdW-DF2": "none", "r²SCAN+rVV10": "none", "optB88-vdW": "none", "RPBE": "none", "agreement": "No functional has one.", "rev-vdW-DF2, if every adsorbate crowds every other": "none", "rev-vdW-DF2, if a metal atom can join or leave the film with one halogen, as at a kink": "none", "self-limited growth, without the window's other conditions": {"rev-vdW-DF2": "325 to 400 °C", "r²SCAN+rVV10": "300 to 400 °C", "optB88-vdW": "325 and 375 °C", "RPBE": "none"}}}